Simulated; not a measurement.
{"formula": "MoC", "space_group": "P-6m2", "property": "pair of antisites", "of": {"defect": "C and Mo on each other's sites", "ends_as": "another defect, in which an exchanged atom lies far from the site that it was given", "charge": 0}, "method": {"name": "r²SCAN supercell, relaxed in a fixed cell", "program": "dft", "known_error": "It wasn't checked against measurement; in seven tests a larger cell changed it by up to 0.34 eV, and may change it by more where the two atoms aren't neighbours or leave their sites."}, "notes": ["Two nearby atoms of unlike elements, from among C and Mo, were exchanged in a supercell of 64 atoms that repeats every 9.5 Å, and all atoms were relaxed in the fixed cell."], "caution": "Some of these results are doubtful; see the notes after them.", "values": {"energy_to_exchange_two_nearby_atoms_eV": 14.15}, "structure": {"cell": {"a": 2.911, "c": 2.817}, "sites": [["Mo", "1a", 0, 0, 0], ["C", "1d", "1/3", "2/3", 0.5]], "relaxed_in": "r²SCAN", "starting_structure": "a calculated one from the Materials Project"}, "ground_state": {"method": "r²SCAN", "program": "dft", "energy_above_hull_meV_per_atom": 0, "magnetic_order": "none"}, "notes_on_the_results": {"notes": ["The cheapest pair that stays exchanged is C–Mo (3.64 Å), whose exchange takes 14.15 eV.", "The exchanged C ends 1.1 Å from the site that it was given, so the energy is that of what the swap turns into, and not of a plain pair of antisites. The distances that shorten by 0.4 Å or more, to under 3.6 Å, are 1 C–Mo from 2.91 to 2.06 Å, 2 C–C from 2.19 to 1.40 Å, 2 Mo–Mo from 3.64 to 2.90 Å, 3 C–Mo from 2.91 to 2.25 Å, 2 C–Mo from 4.05 to 3.35 Å, 2 C–Mo from 4.05 to 3.46 Å and 3 more, which may include new bonds. Besides, 1 C and 1 Mo move by 0.8 to 1.1 Å.", "A learned potential (PET-OMat) gave DFT its first guess, and found no other low minimum by pushing the atoms around this pair, leaving aside any in which it goes back. C–Mo (2.19 Å) doesn't count, since on relaxing one of the two atoms goes back to its own site. The relaxation kept any symmetry that the pair has, which may be all that stops its atoms from going back."]}, "run_times": {"this_property": ["The learned potential PET-OMat, relaxations of a supercell with an antisite pair, 2 runs (64 atoms, 1 defect position): 16 to 29 s each on 16 vCPUs (Intel Xeon).", "r²SCAN relaxation in a fixed cell, 3 runs (64 atoms, 3×3×3 k-mesh): from 4.1 min (4 steps) to 19 min (11 steps) on 16 vCPUs (AMD EPYC), summing to 30 min.", "r²SCAN single point, 5 runs (64 atoms): from 2.2 min (3×3×3 k-mesh, spin-polarised) to 12 min (6×6×6 k-mesh) on 16 vCPUs, summing to 26 min.", "r²SCAN single point, 2 runs (2 atoms): 2 s (864 k-points) and 7 s (6,912 k-points) on 4 vCPUs (AMD EPYC).", "Together these used 15 vCPU-hours.", "Its runs, timed or not, include those on the perfect crystal."]}}